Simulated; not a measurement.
{"formula": "Rb2K2OI2", "space_group": "I4/mmm", "property": "electric field gradients and quadrupole couplings", "method": {"name": "r²SCAN+rVV10", "program": "dft", "known_error": "In our tests on 74 crystals, 83 quadrupole couplings of various elements lay typically 10% from the measured ones, and within 25% four times in five, though small ones can be far off."}, "notes": ["The gradients are for atoms at rest. Vzz is the tensor's principal value of largest size. A coupling is the size of eQVzz/h, for the isotope's tabulated quadrupole moment Q (Stone, IAEA, INDC(NDS)-0833, 2021).", "Spin–orbit coupling is left out, which can move the gradients at and beside I. In our tests it moved some heavy elements' by next to nothing, and Bi's in Bi₂Se₃ by over half.", "The remaining notes are on the crystal's structure and ground state.", "The gap in r²SCAN+rVV10 is typically 20 to 30% too narrow, by our tests."], "values": {"sites": {"Rb": {"Vzz_1e21_V_per_m2": -8.08, "asymmetry": 0.0, "isotope": "87Rb", "quadrupole_coupling_size_MHz": 26.1, "highest_NQR_line_MHz": 13.0}, "K": {"Vzz_1e21_V_per_m2": -8.11, "asymmetry": 0.08, "isotope": "39K", "quadrupole_coupling_size_MHz": 11.8, "highest_NQR_line_MHz": 5.92}, "O": {"Vzz_1e21_V_per_m2": -0.48, "asymmetry": 0.0, "isotope": "17O", "quadrupole_coupling_size_MHz": 0.296, "highest_NQR_line_MHz": 0.089}, "I": {"Vzz_1e21_V_per_m2": -0.99, "asymmetry": 0.0, "Vzz_axis": "along c (towards a neighbouring Rb)", "isotope": "127I", "quadrupole_coupling_size_MHz": 16.4, "highest_NQR_line_MHz": 4.92}}}, "structure": {"cell": {"a": 5.289, "c": 17.948}, "sites": [["Rb", "4e", 0, 0, 0.1495], ["K", "4c", 0, 0.5, 0], ["O", "2a", 0, 0, 0], ["I", "4e", 0, 0, 0.3583]], "relaxed_in": "r²SCAN+rVV10", "starting_structure": "a calculated one, made by putting other elements into a structure from the Materials Project or the Crystallography Open Database and relaxing it with the learned potential PET-OMat"}, "ground_state": {"method": "r²SCAN+rVV10", "program": "dft", "energy_above_hull_meV_per_atom": 0, "magnetic_order": "none"}, "notes_on_the_results": {"notes": ["By Löwdin's projections, I's p orbital along the axis of Vzz holds 1.91 electrons, and the two across it 1.90 each on average. These counts move charge from anions to cations, so they compare only between sites with like neighbours, and to about 0.03 electron. In our tests an imbalance of under 0.2 electron followed the gradient poorly."]}, "run_times": {"this_property": ["r²SCAN+rVV10 single point with electric field gradients (7 atoms, 147 k-points): 12 s on 4 vCPUs (AMD EPYC).", "r²SCAN+rVV10 single point (7 atoms, 147 k-points): 21 s on 4 vCPUs (Intel Xeon).", "Together these used 2.2 vCPU-minutes."]}}